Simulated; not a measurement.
{"formula": "Mg2SbH", "space_group": "P2_1/m", "property": "relaxed structure and formation energy", "method": {"name": "r²SCAN", "program": "dft", "known_error": "On compounds other than oxides and halides in our tests, it missed measured formation enthalpies by 0.06 eV per atom and volumes by 1.6% on average. Its competing phases and elements may have used any of our builds. Put on one zero, their energies agreed within 0.13 meV per atom in nine of ten, but about one magnetic run in fifty ended in another state."}, "notes": ["The values with spin–orbit coupling rest on a further run, with no atom moved. All the others leave it out.", "The hull is built from a list of measured and predicted phases of these elements, in the same method. Most of those were relaxed by a learned potential and then loosely by DFT, which in a few left the potential's cell as it was.", "The formation energy leaves out zero-point energy, which matters with so much hydrogen.", "A label such as Mg1 counts that element's sites, in the structure's order.", "The formation energy is relative to hcp Mg, rhombohedral Sb and H₂ molecules.", "Our list of phases has no other structure of this formula, so none was compared.", "The gap in r²SCAN is typically 20 to 30% too narrow, by our tests."], "values": {"formation_energy_eV_per_atom": -0.364, "energy_above_hull_meV_per_atom": 58, "cohesive_energy_eV_per_atom": 2.44, "band_gap_eV": 2.08, "gap_is_direct": false, "least_direct_gap_eV": 2.19, "density_g_per_cm3": 3.16, "volume_Å3_per_atom": 22.54, "magnetic_order": "none", "formation_energy_with_spin_orbit_eV_per_atom": -0.364, "band_gap_with_spin_orbit_eV": 2.02, "least_direct_gap_with_spin_orbit_eV": 2.11, "dimensions_of_bonding": 3, "is_polar": false, "nearest_neighbours_Å": {"Mg–H": 1.82, "Mg–Sb": 2.82}, "neighbours": {"Mg1": "1 H at 1.82 Å and 3 Sb (1 at 2.82 and 2 at 2.88 Å) [MgHSb₃ tetrahedron, angles 103 to 123°]", "Mg2": "1 H at 1.82 Å and 3 Sb (1 at 2.88 and 2 at 2.89 Å)", "Sb": "6 Mg (1 at 2.82, 3 at 2.88 and 2 at 2.89 Å)", "H": "2 Mg at 1.82 Å (136° apart)"}, "shortest_distances_of_other_pairs_Å": {"Mg–Mg": 3.38}, "lowest_mixture_of_other_formulas": [{"formula": "Mg3Sb2", "space_group": "Ia-3", "share_of_atoms": 0.625, "formation_energy_eV_per_atom": -0.517, "structure_is_from": "the Materials Project"}, {"formula": "MgH2", "space_group": "P4_2/mnm", "share_of_atoms": 0.375, "formation_energy_eV_per_atom": -0.265, "structure_is_from": "the Materials Project"}], "energy_above_that_mixture_meV_per_atom": 58}, "structure": {"cell": {"a": 5.836, "b": 4.498, "c": 7.267, "beta": 109.02}, "sites": [["Mg", "2e", 0.1437, 0.25, 0.1723], ["Mg", "2e", 0.7441, 0.25, 0.422], ["Sb", "2e", 0.1418, 0.25, 0.7831], ["H", "2e", 0.4202, 0.25, 0.3821]], "relaxed_in": "r²SCAN", "before_relaxation": {"source": "a calculated one from the Alexandria database", "space_group": "P2_1", "cell": {"a": 5.564, "b": 4.49, "c": 7.252, "beta": 107.77}, "sites": [["Mg", "2a", 0.1326, 0, 0.1717], ["Mg", "2a", 0.2617, 0.5288, 0.5488], ["Sb", "2a", 0.1781, 0, 0.7907], ["H", "2a", 0.3992, 0.9308, 0.3994]]}}, "notes_on_the_results": {"notes": ["DFT reaches this structure both by itself and after a learned potential has taken the relaxation's first steps. No distortion of lower symmetry was looked for, except any that an order of spins or orbitals brings, so the crystal may be unstable against one.", "The crystal's relaxation began in space group P2_1 with 8 atoms in the primitive cell, and ended within 0.03 Å of the higher symmetry of space group P2_1/m.", "The Mg₃Sb₂ in the mixture lies 21 meV per atom below its usual form, which is in space group P-3m1 (COD 1539534).", "No moments survive from a start with parallel spins.", "The band gap is indirect, from Γ to a point near k = (0.18, 0.47, −0.57). The least direct gap lies at the zone-boundary point k = (0.5, 0, 0). Here k is in the reciprocal axes of the conventional cell."]}, "run_times": {"relaxation_and_ground_state": ["The learned potential PET-MAD, first guess at the structure, which DFT may not use (8 atoms): 12 s on 4 vCPUs (Intel Xeon).", "r²SCAN single point, 4 runs (8 atoms): from 10 s (36 k-points) to 26 s (60 k-points, spin-polarised) on 4 vCPUs (Intel Xeon), summing to 68 s.", "r²SCAN relaxation, 2 runs (8 atoms): 15 s (36 k-points, 7 steps) and 32 s (54 k-points, 8 steps) on 4 vCPUs (Intel Xeon).", "r²SCAN single point with band energies, 6 runs (8 atoms, 54 k-points): from 7 s (bands at 10 k-points) to 23 s (bands at 125 k-points) on 4 vCPUs (Intel Xeon), summing to 78 s.", "r²SCAN+SOC single point with band energies (8 atoms, 36 k-points, bands at 13 k-points): 8 s on 16 vCPUs (Intel Xeon).", "Together these used 16 vCPU-minutes."]}}